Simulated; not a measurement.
{"formula": "C10H6F4I2N2S", "space_group": "P-1", "property": "electric field gradients and quadrupole couplings", "method": {"name": "r²SCAN+rVV10", "program": "dft", "known_error": "In our tests on 74 crystals, 83 quadrupole couplings of various elements lay typically 10% from the measured ones, and within 25% four times in five, though small ones can be far off."}, "notes": ["The gradients are for atoms at rest. Vzz is the tensor's principal value of largest size. A coupling is the size of eQVzz/h, for the isotope's tabulated quadrupole moment Q (Stone, IAEA, INDC(NDS)-0833, 2021). A site's number counts its element's sites in the structure's order.", "Spin–orbit coupling is left out, which can move the gradients at and beside I. In our tests it moved some heavy elements' by next to nothing, and Bi's in Bi₂Se₃ by over half.", "Our tests had no ²H, and no ¹⁴N in a molecule. Where water or a CH₃, NH₃ or NH₄ group turns, a measured coupling is an average, and can be far smaller.", "The remaining notes are on the crystal's structure and ground state.", "In a crystal of molecules, the gap in r²SCAN+rVV10 was typically 35 to 45% narrower than by G₀W₀ in our tests."], "caution": "Some of these results are doubtful; see the notes after them.", "structure": {"cell": {"a": 7.373, "b": 7.979, "c": 11.356, "alpha": 83.49, "beta": 83.29, "gamma": 84.8}, "sites": [["C", "2i", 0.0332, 0.2977, 0.2971], ["C", "2i", 0.0685, 0.2627, 0.5064], ["C", "2i", 0.0948, 0.8151, 0.4742], ["C", "2i", 0.1334, 0.3204, 0.3895], ["C", "2i", 0.1301, 0.7797, 0.6819], ["C", "2i", 0.1493, 0.7835, 0.0473], ["C", "2i", 0.1845, 0.9216, 0.0974], ["C", "2i", 0.1958, 0.8358, 0.5664], ["C", "2i", 0.4435, 0.7521, 0.0832], ["C", "2i", 0.4601, 0.0205, 0.1727], ["H", "2i", 0.0247, 0.7486, 0.0191], ["H", "2i", 0.0971, 1.0307, 0.1211], ["H", "2i", 0.3278, 0.568, 0.0027], ["H", "2i", 0.3964, 0.1472, 0.1518], ["H", "2i", 0.3968, 0.9864, 0.8642], ["H", "2i", 0.4527, 0.9894, 0.2691], ["N", "2i", 0.3097, 0.6814, 0.0389], ["N", "2i", 0.3661, 0.9017, 0.1188], ["S", "2i", 0.3368, 0.3287, 0.9085], ["I", "2i", 0.1991, 0.2868, 0.6592], ["I", "2i", 0.3709, 0.4483, 0.3448], ["F", "2i", 0.0882, 0.3519, 0.1837], ["F", "2i", 0.1608, 0.8767, 0.3647], ["F", "2i", 0.2229, 0.7982, 0.7728], ["F", "2i", 0.352, 0.9101, 0.5435]], "relaxed_in": "r²SCAN+rVV10", "starting_structure": "a measured one from the Crystallography Open Database"}, "values": {"sites": {"C1": {"Vzz_1e21_V_per_m2": 4.07, "asymmetry": 0.52}, "C2": {"Vzz_1e21_V_per_m2": -1.37, "asymmetry": 0.2}, "C3": {"Vzz_1e21_V_per_m2": 4.0, "asymmetry": 0.58}, "C4": {"Vzz_1e21_V_per_m2": -1.62, "asymmetry": 0.86}, "C5": {"Vzz_1e21_V_per_m2": 4.18, "asymmetry": 0.49}, "C6": {"Vzz_1e21_V_per_m2": -2.35, "asymmetry": 0.45}, "C7": {"Vzz_1e21_V_per_m2": -2.27, "asymmetry": 0.72}, "C8": {"Vzz_1e21_V_per_m2": 4.01, "asymmetry": 0.55}, "C9": {"Vzz_1e21_V_per_m2": -1.02, "asymmetry": 0.13}, "C10": {"Vzz_1e21_V_per_m2": 3.83, "asymmetry": 0.06}, "H1": {"Vzz_1e21_V_per_m2": 2.93, "asymmetry": 0.09, "isotope": "2H", "quadrupole_coupling_size_MHz": 0.202, "highest_NQR_line_MHz": 0.156}, "H2": {"Vzz_1e21_V_per_m2": 3.02, "asymmetry": 0.1, "isotope": "2H", "quadrupole_coupling_size_MHz": 0.209, "highest_NQR_line_MHz": 0.162}, "H3": {"Vzz_1e21_V_per_m2": 2.88, "asymmetry": 0.18, "isotope": "2H", "quadrupole_coupling_size_MHz": 0.199, "highest_NQR_line_MHz": 0.158}, "H4": {"Vzz_1e21_V_per_m2": 2.73, "asymmetry": 0.08, "isotope": "2H", "quadrupole_coupling_size_MHz": 0.189, "highest_NQR_line_MHz": 0.145}, "H5": {"Vzz_1e21_V_per_m2": 2.73, "asymmetry": 0.07, "isotope": "2H", "quadrupole_coupling_size_MHz": 0.189, "highest_NQR_line_MHz": 0.145}, "H6": {"Vzz_1e21_V_per_m2": 2.72, "asymmetry": 0.07, "isotope": "2H", "quadrupole_coupling_size_MHz": 0.188, "highest_NQR_line_MHz": 0.144}, "N1": {"Vzz_1e21_V_per_m2": -4.99, "asymmetry": 0.5, "isotope": "14N", "quadrupole_coupling_size_MHz": 2.47, "highest_NQR_line_MHz": 2.16}, "N2": {"Vzz_1e21_V_per_m2": -5.82, "asymmetry": 0.06, "isotope": "14N", "quadrupole_coupling_size_MHz": 2.88, "highest_NQR_line_MHz": 2.2}, "S": {"Vzz_1e21_V_per_m2": 21.9, "asymmetry": 0.36, "isotope": "33S", "quadrupole_coupling_size_MHz": 36.7, "highest_NQR_line_MHz": 18.8}, "I1": {"Vzz_1e21_V_per_m2": 127, "asymmetry": 0.08, "Vzz_axis": "towards a neighbouring C", "isotope": "127I", "quadrupole_coupling_size_MHz": 2117, "highest_NQR_line_MHz": 634}, "I2": {"Vzz_1e21_V_per_m2": 124, "asymmetry": 0.14, "Vzz_axis": "towards a neighbouring C", "isotope": "127I", "quadrupole_coupling_size_MHz": 2061, "highest_NQR_line_MHz": 616}, "F1": {"Vzz_1e21_V_per_m2": 28.3, "asymmetry": 0.15}, "F2": {"Vzz_1e21_V_per_m2": 28.3, "asymmetry": 0.16}, "F3": {"Vzz_1e21_V_per_m2": 28.8, "asymmetry": 0.14}, "F4": {"Vzz_1e21_V_per_m2": 29.0, "asymmetry": 0.13}}}, "ground_state": {"method": "r²SCAN+rVV10", "program": "dft", "energy_above_hull_meV_per_atom": 338, "magnetic_order": "none"}, "notes_on_the_results": {"notes": ["By Löwdin's projections, I1's p orbital along the axis of Vzz holds 1.02 electrons, and the two across it 1.94 each on average; I2's p orbital along the axis of Vzz holds 1.04 electrons, and the two across it 1.94 each on average. These counts move charge from anions to cations, so they compare only between sites with like neighbours, and to about 0.03 electron. In our tests such counts followed large changes of a gradient, but not always those of about 10%.", "Where the asymmetry is near 1, Vzz's sign and axis say little.", "The remaining notes are on the crystal's structure and ground state.", "Its volume ends 7% smaller than in the measured structure from which it began. The calculation leaves out thermal and zero-point expansion."]}, "run_times": {"this_property": ["r²SCAN+rVV10 single point with electric field gradients (50 atoms, 72 k-points): 41 s on 16 vCPUs (Intel Xeon).", "r²SCAN+rVV10 single point (50 atoms, 72 k-points): 67 s on 16 vCPUs (Intel Xeon).", "Together these used 29 vCPU-minutes."]}}